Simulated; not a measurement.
{"formula": "BaO", "space_group": "P6_3/mmc", "property": "point defect", "of": {"defect": "O vacancy"}, "method": {"name": "r²SCAN supercell at one k-point, searched from several starting structures in PBEsol, relaxed in VASP, given its energies by single points in our DFT code, corrected for its size, and set against HSE06's band edges", "program": "VASP 6.6.1 for the supercells' structures, with our DFT code for their energies, our DFT code for the band edges and the permittivity, and pydefect 0.10.1 for the correction", "known_error": "Seven anion vacancies' levels were 0.6 eV from measured ones on average; formation energies were 0.5 eV off for Schottky and Frenkel pairs, nearly all in halides, and a like calculation of neutral oxygen vacancies was 0.8 eV off. All those tests but the oxygen vacancies' had VASP's energies for the supercells, and not our DFT code's. The cells weren't relaxed again in our DFT code, which would usually change the energies only slightly. A capture's relaxation and emission peak are more sensitive to that."}, "notes": ["Charges from +2 to 0 were calculated, in a supercell of 48 atoms whose images lie 10.1 Å apart. There, at one mean-value k-point, away from Γ, VASP relaxed six defect structures with PBEsol, and then, with r²SCAN, the best at each charge that the defect held. A relaxation stops, often at its first step in the second functional, once it is predicted to gain under 4 meV more in the first or 8 meV in the second, and that gain is counted. One that runs out of steps may have up to 50 meV left. The size correction (after Kumagai and Oba) uses a static permittivity of 16 to 38 by axis.", "The remaining notes are on the crystal's structure and ground state.", "A real form can lie above another if it is made at high pressure or temperature. DFT can also misrank two forms, as r²SCAN puts rutile above anatase, and hcp Co above bcc.", "The gap in r²SCAN is typically 20 to 30% too narrow, by our tests."], "caution": "Some of these results are doubtful; see the notes after them.", "values": {"host_band_gap_eV": 3.81, "stable_charges": [2, 1, 0], "further_charges_may_be_stable": true, "transition_levels": [{"charges": "+2/+1", "above_valence_band_eV": 2.31, "below_conduction_band_eV": 1.5}, {"charges": "+1/0", "above_valence_band_eV": 3.49, "below_conduction_band_eV": 0.32}], "formation_energy_with_fermi_level_at_valence_band_top_eV": {"+2": -5.09, "+1": -2.78, "0": 0.7}, "formation_energy_with_fermi_level_in_mid_gap_eV": -1.28, "growth_for_these_energies": {"favours_the_defect": "most", "chemical_potentials_from_elements_at_0_K_eV": {"O": -5.4}, "in_equilibrium_with": ["solid Ba₂O from our own calculations"]}, "opposite_growth": {"chemical_potentials_from_elements_at_0_K_eV": {"O": -1.1}, "in_equilibrium_with": ["O₂ gas at 1000 K and 1 bar"], "adds_to_formation_energy_eV": 4.3}, "unpaired_electrons": {"+2": 0, "+1": 1, "0": 0}, "capture_of_a_carrier": {"charge_before": 1, "captures": "hole", "zero_phonon_line_eV": 2.31, "relaxation_energy_eV": 0.62, "mean_phonon_energy_meV": 37, "huang_rhys_factor": null, "classical_barrier_to_nonradiative_capture_eV": null, "emission_peak_if_radiative_eV": 1.69, "emission_width_at_300_K_eV": 0.45}}, "structure": {"cell": {"a": 3.787, "c": 6.616}, "sites": [["Ba", "2c", "1/3", "2/3", 0.25], ["O", "2a", 0, 0, 0]], "relaxed_in": "r²SCAN", "starting_structure": "a calculated one from the Materials Project"}, "ground_state": {"method": "r²SCAN", "program": "our DFT code", "energy_above_hull_meV_per_atom": 15, "magnetic_order": "none"}, "notes_on_the_results": {"notes": ["Aligned by the mean electrostatic potential, HSE06's valence-band top lies 0.70 eV below r²SCAN's, and its conduction-band bottom 0.34 eV above r²SCAN's, whose gap is 2.77 eV with the supercell's settings. Unless it is said below, a deep level stays put while those edges move, so its depth changes by that edge's shift.", "The formation energies and levels are from single points in our DFT code with r²SCAN, at the same k-point, on the structures that VASP relaxed: the perfect cell's and the defect's at charges of +2, +1 and 0. The elements' energies are our DFT code's too, as the chemical potentials are. The structures, the spins, the orbitals that decide which states count and the relaxation that follows a capture are VASP's. So are r²SCAN's own gap and band edges above, and the energy by which the perfect crystal traps a carrier, which therefore compares only roughly with the energies here.", "At a charge of +2, its 6 nearest Ba (at first 2.74 Å away) move about 0.15 Å outwards, and its 2 nearest O (at first 3.31 Å away) move about 0.3 Å inwards. At a charge of +1, with one unpaired electron and 83% of the atoms' spin on six Ba, its 6 nearest Ba (at first 2.74 Å away) move about 0.1 Å outwards, and its 2 nearest O (at first 3.31 Å away) move about 0.1 Å inwards. At a charge of 0, its 6 nearest Ba (at first 2.74 Å away) move about 0.1 Å outwards, and its 2 nearest O (at first 3.31 Å away) move about 0.05 Å inwards.", "At a charge of +1 the defect can capture a hole from the valence-band top, which frees 2.31 eV. The atoms then move, by 2.1 amu^½ Å in mass-weighted distance, and give 0.62 eV to phonons, so the emission peaks at 1.69 eV. Of that relaxation, 0.36 eV is the correction for the cell's size, mostly for the ions' polarisation beyond it. The motion and its forces are only those within the cell. By the forces that set off that motion, the phonons' mean energy is 37 meV. That makes the band 0.35 eV wide at half its height in the cold, and 0.45 eV at 300 K. The classical barrier to capture and the Huang–Rhys factor are too sensitive to the small forces that were left on the initial structure to be given. Any error in HSE06's gap passes into these energies. Stiff modes rule the phonons' mean energy, so a Huang–Rhys factor made from it would be a lower bound. The hole is taken from its band's edge, though by this method it first traps itself in this crystal, by 0.19 eV, which would lower the zero-phonon line by as much. In our tests in GaN, this method's emission peaks were 0.15 to 0.9 eV too low.", "No run was made at a negative charge, since the search stops where PBEsol shows no level of the defect's own for more electrons, so such a state isn't ruled out.", "O₂ is taken as no richer than at 1000 K and 1 bar, and all else is at 0 K. With the Fermi level less than 2.78 eV above the valence-band top its energy is below zero, so it would form until it had pushed the Fermi level back.", "HSE06 often makes so wide a gap too narrow, by a few tenths of an eV or, in the widest, by over 2 eV, so levels may lie further from one edge or both than is given, and one just inside the true gap may be missed. The edges' error also passes into the formation energies of charged states, and of those with a shallow or localised carrier.", "The remaining notes are on the crystal's structure and ground state.", "The crystal lies 15 meV per atom above another structure of this formula, a measured one (COD 9008599) in space group Fm-3m."]}, "run_times": {"this_property": ["Our DFT code, r²SCAN single point, 5 runs: from 4 s (4 atoms, 144 k-points) to 27 s (47 atoms, 1 k-point, spin-polarised, charged cell) on 4 vCPUs (Intel Xeon), summing to 66 s.", "Our DFT code, HSE06 single point with band energies (4 atoms, 144 k-points, bands at 1 k-point): 7 s on 16 vCPUs (AMD EPYC).", "Our DFT code, r²SCAN single point with band energies (4 atoms, 320 k-points, bands at 4 k-points): 7 s on 4 vCPUs (Intel Xeon Platinum 8259CL).", "Our DFT code, r²SCAN DFPT Γ-point phonons, permittivity and Born charges with their ground state (4 atoms, 196 k-points, 196-point k-mesh for the density and further k-points of its own for the field's response): 15 s on 4 vCPUs (Intel Xeon 6975P-C).", "pydefect, finite-size charge corrections, 8 runs: 2 to 3 s each on 4 vCPUs (Intel Xeon), summing to 17 s.", "Its runs, timed or not, include those on the perfect crystal, and any on an element, but not those behind its hull of competing phases."]}}